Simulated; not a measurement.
{"formula": "VCl2", "space_group": "P-3m1", "property": "a structure, formation energy and energy above competing phases from up to four learned potentials", "method": {"name": "a look by learned potentials, starting from the crystal as relaxed in r²SCAN+U+rVV10 (U = 1 eV on V)", "program": "UPET 0.3.1; MACE 0.3.16; ASE 3.30", "run_in": "the learned potential PET-OMATPES", "as_run": ["Learned potentials relaxed the crystal again, with its symmetry kept, so the structure and all values here come from their relaxations and not from DFT's. They give no moments and no gap. This is PET-OMATPES's structure."], "in_general": "Up to four learned potentials, and not DFT, relax the crystal, its elements and its likeliest competing phases: PET-MAD 1.6 and PET-OMATPES, which learned r²SCAN, and PET-OMat and MACE-MPA-0, which learned PBE. The first that suits it gives the values. None has dispersion or tells magnetic orders apart. For nine in ten dense, nonmagnetic crystals, volume was within 1% of r²SCAN's, and energy above competing phases within 25 meV per atom. ASE relaxes each structure, and our own scripts compare their energies. A gas is taken as a solid, with a fixed correction to r²SCAN's gas in the potentials that learned that functional."}, "notes": ["potential | learned from | space group | volume (Å³ per atom) | formation energy (eV per atom) | height above the lowest mixture (meV per atom) | height above the formula's lowest other listed structure (meV per atom)", "Fixed settings of the potentials' relaxations of a crystal and its competing phases, unless a run says otherwise: BFGS moves the atoms and the cell together, in steps of up to 0.15 Å, until the forces are under 0.003 eV/Å or ten energies in a row lie within 0.04 meV per atom. It stops after 300 steps, or fewer in a cell of over 20 atoms, and has then settled only if its energy moved by under 2 meV per atom in the last fifth of those steps."], "caution": "Some of these results are doubtful; see the notes after them.", "values": {"volume_in_a_learned_potential_at_its_own_relaxed_structure_in_Å³_per_atom": 23.24, "formation_energy_in_a_learned_potential_at_its_own_relaxed_structures_in_eV_per_atom": -1.686, "energy_above_competing_phases_in_a_learned_potential_at_its_own_relaxed_structures_in_meV_per_atom": -172}, "structure": {"cell": {"a": 3.585, "c": 5.802}, "sites": [["V", "1a", 0, 0, 0], ["Cl", "2d", "1/3", "2/3", 0.2395]], "relaxed_in": "r²SCAN+U+rVV10 (U = 1 eV on V)", "starting_structure": "a calculated one from the Materials Project"}, "notes_on_the_results": {"notes": ["Learned potentials relaxed the crystal again, with its symmetry kept, so the structure and all values here come from their relaxations and not from DFT's. They give no moments and no gap. This is PET-OMATPES's structure.", "Relaxed VCl₂: space group P-3m1, 3 atoms in the primitive cell, 23.24 Å³ per atom, 2.90 g/cm³", "{\"group\": \"P-3m1\", \"cell\": {\"a\": 3.637, \"c\": 6.088}, \"sites\": [[\"V\", \"1a\", 0, 0, 0], [\"Cl\", \"2d\", \"1/3\", \"2/3\", 0.2219]]}", "Neighbours: V has 6 Cl at 2.50 Å [VCl₆ octahedron, angles 87 to 93°]. Cl has 3 V at 2.50 Å. The shortest V–V distance is 3.64 Å.", "The strongest bonds, judged by their lengths, form layers, and the shortest contact between those is Cl–Cl at 3.98 Å.", "PET-OMATPES | r²SCAN | P-3m1 | 23.24 | −1.686 | −172 | −1", "MACE-MPA-0 | PBE | P-3m1 | 24.60 | −1.142 | −17 | −3", "Each potential's energies are on its own scale. It relaxed the elements too, and the listed phases that were likeliest to compete: one compound of another formula and one other structure of this formula. In PET-OMATPES the energy above these competing phases is −172 meV per atom, which is the height above the mixture. The crystal lies within 5 meV per atom of the lowest other listed structure in that potential, which counts as a tie.", "PET-MAD is left out, since it learned from calculations without spin. PET-OMat gave no structure, since the crystal's parts lie further apart than it can feel. Given the above, the following numbers count as no result, and can be far off. PET-MAD gave a volume of 18.67 Å³ per atom, a formation energy of −1.155 eV per atom, a height of 70 meV per atom above the lowest mixture and a height of 3 meV per atom above the formula's lowest other listed structure. PET-OMat, which ended with a gap too wide for it to feel across, gave a volume of 24.53 Å³ per atom, a formation energy of −1.149 eV per atom, a height of −19 meV per atom above the lowest mixture and a height of −1 meV per atom above the formula's lowest other listed structure.", "In each potential, the lowest mixture is 92% V₃Cl₈ (structure by analogy, space group P-3m1) and 8% elemental V (space group Im-3m), by atoms. In each potential, the formula's lowest other listed structure is VCl₂ (structure by analogy, space group R-3m).", "PET-OMATPES learned plain r²SCAN, with no Hubbard U and no fitted references, so its energies aren't on the scale of a ground state in r²SCAN+U+rVV10. This crystal's bonds form no network in three dimensions. If its parts are held together only weakly, the volume can be far off, since the energy then changes little with the gaps between them and no potential has dispersion.", "Relaxing the crystal took 14 steps in PET-OMATPES and 14 steps in MACE-MPA-0."], "on_the_method": {"caveats": ["PET-OMATPES learned plain r²SCAN, with no Hubbard U and no fitted references, so its energies aren't on the scale of a ground state in r²SCAN+U+rVV10. This crystal's bonds form no network in three dimensions. If its parts are held together only weakly, the volume can be far off, since the energy then changes little with the gaps between them and no potential has dispersion."]}}, "run_times": {"this_calculation": ["The learned potentials MACE-MPA-0, PET-MAD, PET-OMat and PET-OMATPES, relaxation in each, 7 runs: from 18 s (3 atoms) to 51 s (22 atoms) on 4 vCPUs (AMD EPYC), summing to 3.5 min."]}}